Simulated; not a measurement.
{"formula": "CrCoRu2", "space_group": "P4/mmm", "property": "Mössbauer parameters", "of": {"nucleus": "99Ru"}, "method": {"name": "r²SCAN", "program": "dft", "known_error": "In our tests its isomer shifts missed 11 measured ones by 0.06 mm/s on average, of a range of 1.9."}, "notes": ["The parameters are for atoms at rest. Velocities are for the γ ray of 89.4 keV. The coupling is eQVzz, for the excited level's tabulated quadrupole moment Q of +231 mb (Stone, IAEA, INDC(NDS)-0833, 2021).", "The hyperfine field rests on the calculated magnetic order, leaves out its orbital and dipolar parts, which can be as large, and isn't given as a value. In our tests on two oxides, with parallel spins, it was 0.9 and 2.9 times the measured one.", "The isomer shift is against Ru metal, from the density at the nucleus by a straight line that is fitted to the measured shifts of 11 sites. Four of those are complex ions, which we calculated in salts of our own choice. We haven't compared this nucleus's calculated couplings with measured ones.", "The gradients are those of the magnetic state, whose order, uneven filling of the orbitals or slight distortion can give a site a gradient or an asymmetry that the structure's symmetry forbids.", "The remaining notes are on the crystal's structure and ground state.", "r²SCAN puts the magnetic metals Cr, Fe and Co too low in energy beside many of their compounds, so one that has been made can seem unstable, most of all where that element is among its competing phases.", "r²SCAN can give a metal moments that are too large, or that the real one lacks, and can choose the wrong order."], "caution": "The crystal's structure or ground state is in some doubt; see the notes after the results.", "structure": {"cell": {"a": 3.775, "c": 3.59}, "sites": [["Cr", "1a", 0, 0, 0], ["Co", "1c", 0.5, 0.5, 0], ["Ru", "2e", 0, 0.5, 0.5]], "relaxed_in": "r²SCAN", "starting_structure": "a calculated one from the Alexandria database"}, "values": {"sites": {"Ru": {"isomer_shift_mm_per_s": 0.06, "quadrupole_coupling_mm_per_s": 0.24, "Vzz_1e21_V_per_m2": 3.04, "asymmetry": 0.41, "Vzz_axis": "along c", "contact_hyperfine_field_T": null}}}, "ground_state": {"method": "r²SCAN", "program": "dft", "energy_above_hull_meV_per_atom": 128, "magnetic_order": "ferrimagnetic"}, "notes_on_the_results": {"notes": ["At Ru the calculation gives a contact hyperfine field of −0.1 T, counted as positive along the crystal's net spin moment.", "By Löwdin's projections, Ru's d orbitals hold 7.31 electrons, and dxy + dx²−y² − (dxz + dyz)/2 − dz² is −0.05, with z along the axis of Vzz. These counts move charge from anions to cations, so they compare only between sites with like neighbours, and to about 0.03 electron. A positive imbalance makes Vzz more positive, but uneven p orbitals, which aren't counted, often outweigh it.", "The remaining notes are on the crystal's structure and ground state.", "The ground state leaves out spin–orbit coupling, which is strong on Ru, and can change or remove the moments, and with them the order and any gap."]}, "run_times": {"this_property": ["r²SCAN single point with electric field gradients, 2 runs (4 atoms, spin-polarised): 59 s (7,200 k-points) and 1.9 min (19,404 k-points) on 16 vCPUs (Intel Xeon).", "r²SCAN single point (4 atoms, 4,056 k-points, spin-polarised): 3.3 min on 4 vCPUs (Intel Xeon).", "Together these used 59 vCPU-minutes."]}}